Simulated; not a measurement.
{"formula": "Cs2LiNiI6", "space_group": "P-3m1", "property": "relaxed structure and formation energy", "method": {"name": "r²SCAN+U+rVV10 (U = 2.4 eV on Ni)", "program": "dft", "known_error": "On oxides and halides with a U in our tests, it missed measured formation enthalpies by 0.03 eV per atom and volumes by 2% on average. Its competing phases and elements may have used any of our builds. Put on one zero, their energies agreed within 0.13 meV per atom in nine of ten, but about one magnetic run in fifty ended in another state."}, "notes": ["A learned potential took the relaxation's first steps, and DFT finished it. No distortion of lower symmetry was looked for, except any that an order of spins or orbitals brings, so the crystal may be unstable against one.", "The values with spin–orbit coupling rest on a further run, with no atom moved and the spins started along c. All the others leave it out.", "The hull is built from a list of measured and predicted phases of these elements, in the same method. Most of those were relaxed by a learned potential and then loosely by DFT, which in a few left the potential's cell as it was.", "The energies of the metals with a U, and of O₂, F₂ and Cl₂, each have a shift that is fitted to measured formation enthalpies.", "The states at the Fermi level are averaged over about 0.1 eV.", "The formation energy is relative to bcc Cs, bcc Li, Ni's fitted energy and solid I₂.", "Our list of phases has no other structure of this formula, so none was compared.", "r²SCAN+U+rVV10 can choose the wrong magnetic order, or give one to a crystal that really has none."], "caution": "Some of these results are doubtful; see the notes after them.", "values": {"formation_energy_eV_per_atom": -1.04, "energy_above_hull_meV_per_atom": 50, "band_gap_eV": 0.0, "states_at_fermi_level_per_eV_per_atom": 0.36, "unenhanced_sommerfeld_coefficient_mJ_per_K2_per_mol_of_atoms": 0.84, "density_g_per_cm3": 4.89, "volume_Å3_per_atom": 37.11, "magnetic_order": "antiferromagnetic", "kind_of_order_is_decided_in_this_method": false, "net_moment_μB_per_formula_unit": 0.0, "formation_energy_with_spin_orbit_eV_per_atom": -1.037, "band_gap_with_spin_orbit_eV": 0.0, "states_at_fermi_level_with_spin_orbit_per_eV_per_atom": 0.62, "dimensions_of_bonding": 3, "is_polar": false, "nearest_neighbours_Å": {"Ni–I": 2.75, "Li–I": 2.91, "Cs–I": 3.94}, "neighbours": {"Cs": "12 I (6 at 3.94, 3 at 4.05 and 3 at 4.26 Å) [CsI₁₂ anticuboctahedron]", "Li": "6 I at 2.91 Å [LiI₆ octahedron, angles 84 to 96°]", "Ni": "6 I at 2.75 Å [NiI₆ octahedron]", "I": "1 Ni at 2.75 Å, 1 Li at 2.91 Å and 4 Cs (2 at 3.94, 1 at 4.05 and 1 at 4.26 Å)"}, "shortest_distances_of_other_pairs_Å": {"Li–Ni": 3.45}, "lowest_mixture_of_other_formulas": [{"formula": "CsNiI3", "space_group": "P6_3/mmc", "share_of_atoms": 0.5, "formation_energy_eV_per_atom": -0.891}, {"formula": "CsI3", "space_group": "Pnma", "share_of_atoms": 0.2, "formation_energy_eV_per_atom": -0.954, "structure_is_from": "the Materials Project"}, {"formula": "Cs3Li2I5", "space_group": "C2/m", "share_of_atoms": 0.167, "formation_energy_eV_per_atom": -1.628, "structure_is_from": "the Materials Project"}, {"formula": "LiI", "space_group": "Fm-3m", "share_of_atoms": 0.133, "formation_energy_eV_per_atom": -1.365, "structure_is_from": "the Materials Project"}], "energy_above_that_mixture_meV_per_atom": 50}, "structure": {"cell": {"a": 7.876, "c": 6.909}, "sites": [["Cs", "2d", "1/3", "2/3", 0.2495], ["Li", "1a", 0, 0, 0], ["Ni", "1b", 0, 0, 0.5], ["I", "6i", 0.1643, 0.8357, 0.7318]], "relaxed_in": "r²SCAN+U+rVV10 (U = 2.4 eV on Ni)", "before_relaxation": {"source": "a calculated one from the Alexandria database", "space_group": "P-3m1", "cell": {"a": 8.108, "c": 7.11}, "sites": [["Cs", "2d", "1/3", "2/3", 0.2742], ["Li", "1a", 0, 0, 0], ["Ni", "1b", 0, 0, 0.5], ["I", "6i", 0.157, 0.843, 0.7235]]}}, "notes_on_the_results": {"notes": ["Through its 6 I, Li shares faces with 2 Ni. Through its 6 I, Ni shares faces with 2 Li. That count leaves out Cs.", "The magnetic order is undecided, since the lowest states are too close to rank with confidence.", "Occupations of the d shells' natural orbitals, out of 1 for each spin, with U = 2.4 eV on Ni: Ni, majority 1.00 × 3, 0.98 × 2 and minority 1.00 × 3, 0.27 × 2.", "The electrons with a U may settle in several states, and this is the lowest that a search found in this cell.", "Spin–orbit coupling's change in the states at the Fermi level is so large that it may come from a sharp peak in the density of states, and is then unreliable.", "The crystal comes out as a metal with its U, which suits insulators: a U favours moments, and an order of charges or orbitals that would open a gap can be missed."]}, "run_times": {"relaxation_and_ground_state": ["The learned potential PET-OMat, first guess at the structure, which DFT may not use (10 atoms): 8 s on 4 vCPUs (AMD EPYC).", "r²SCAN+U+rVV10 single point, 6 runs: from 18 s (10 atoms, 5×5×5 k-mesh, light settings) to 28 s (20 atoms, 9 k-points, spin-polarised, light settings) on 4 vCPUs (Intel Xeon), summing to 2.4 min.", "r²SCAN+U+rVV10 single point, 13 runs (spin-polarised, light settings): from 12 s (10 atoms, 5×5×5 k-mesh) to 83 s (40 atoms, 60 k-points) on 16 vCPUs (Intel Xeon), summing to 5.4 min.", "r²SCAN+U+rVV10 search for the lowest filling of the orbitals, 2 runs (9 k-points, spin-polarised, light settings): 34 s (10 atoms) and 61 s (20 atoms) on 4 vCPUs (Intel Xeon).", "r²SCAN+U+rVV10 relaxation, 4 runs (spin-polarised): from 31 s (10 atoms, 336 k-points, 3 steps) to 1.7 min (20 atoms, 192 k-points, 3 steps) on 16 vCPUs (Intel Xeon), summing to 3.7 min.", "r²SCAN+U+rVV10 single point with band energies (20 atoms, 192 k-points, bands at 68 k-points, spin-polarised): 87 s on 16 vCPUs (AMD EPYC).", "r²SCAN+U+rVV10 single point with density of states (20 atoms, 36 k-points, 288-point k-mesh for the density of states, spin-polarised): 34 s on 16 vCPUs (Intel Xeon).", "r²SCAN+U+rVV10+SOC single point with density of states (20 atoms, 36 k-points, 288-point k-mesh for the density of states): 66 s on 16 vCPUs (AMD EPYC).", "Together these used 3.5 vCPU-hours."]}}